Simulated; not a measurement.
{"formula": "SrCaMg6", "space_group": "Amm2", "property": "relaxed structure and formation energy", "method": {"name": "r²SCAN", "program": "dft", "known_error": "On alloys and other crystals with few anions or none in our tests, it missed measured formation enthalpies by 0.05 eV per atom and volumes by 1.5% on average. Its competing phases and elements may have used any of our builds. Put on one zero, their energies agreed within 0.13 meV per atom in nine of ten, but about one magnetic run in fifty ended in another state."}, "notes": ["A learned potential took the relaxation's first steps, and DFT finished it. No distortion of lower symmetry was looked for, except any that an order of spins or orbitals brings, so the crystal may be unstable against one.", "The hull is built from a list of measured and predicted phases of these elements, in the same method. Most of those were relaxed by a learned potential and then loosely by DFT, which in a few left the potential's cell as it was.", "The states at the Fermi level are averaged over about 0.1 eV.", "A label such as Mg1 counts that element's sites, in the structure's order.", "The formation energy is relative to fcc Sr (ferromagnetic in r²SCAN, unlike the real metal; the moments lower that metal by about 8 meV per Sr atom), fcc Ca and hcp Mg.", "The relaxed crystal is itself among the listed phases, one from the Materials Project."], "caution": "Some of these results are doubtful; see the notes after them.", "values": {"formation_energy_eV_per_atom": -0.015, "energy_above_hull_meV_per_atom": 84, "cohesive_energy_eV_per_atom": 1.78, "band_gap_eV": 0.0, "states_at_fermi_level_per_eV_per_atom": 0.59, "unenhanced_sommerfeld_coefficient_mJ_per_K2_per_mol_of_atoms": 1.38, "density_g_per_cm3": 1.99, "volume_Å3_per_atom": 28.49, "magnetic_order": "none", "dimensions_of_bonding": 3, "is_polar": true, "nearest_neighbours_Å": {"Mg–Mg": 3.11, "Ca–Mg": 3.44, "Sr–Mg": 3.45}, "neighbours": {"Sr": "12 Mg at 3.45 to 3.67 Å [anticuboctahedron]", "Ca": "12 Mg at 3.44 to 3.66 Å [anticuboctahedron]", "Mg1": "8 Mg (4 at 3.21, 2 at 3.33 and 2 at 3.61 Å), 2 Ca at 3.44 Å and 2 Sr at 3.67 Å [anticuboctahedron]", "Mg2": "8 Mg (4 at 3.20, 2 at 3.27 and 2 at 3.67 Å), 2 Sr at 3.49 Å and 2 Ca at 3.66 Å [anticuboctahedron]", "Mg3": "7 Mg at 3.14 to 3.61 Å, 2 Ca at 3.45 Å and 2 Sr at 3.45 and 3.50 Å", "Mg4": "7 Mg at 3.11 to 3.67 Å, 2 Sr at 3.46 Å and 2 Ca at 3.47 and 3.49 Å"}, "lowest_mixture_of_other_formulas": [{"formula": "Sr6Mg23", "space_group": "Fm-3m", "share_of_atoms": 0.583, "formation_energy_eV_per_atom": -0.082, "structure_is_from": "the Materials Project"}, {"formula": "CaMg2", "space_group": "P6_3/mmc", "share_of_atoms": 0.375, "formation_energy_eV_per_atom": -0.131, "structure_is_from": "the Materials Project"}, {"formula": "Sr2Mg17", "space_group": "P6_3/mmc", "share_of_atoms": 0.042, "formation_energy_eV_per_atom": -0.053, "structure_is_from": "the Materials Project"}], "energy_above_that_mixture_meV_per_atom": 84}, "structure": {"cell": {"a": 5.291, "b": 7.324, "c": 11.763}, "sites": [["Sr", "2a", 0, 0, 0], ["Ca", "2b", 0.5, 0, 0.2972], ["Mg", "2a", 0, 0, 0.4842], ["Mg", "2b", 0.5, 0, 0.8071], ["Mg", "4d", 0, 0.2145, 0.7337], ["Mg", "4e", 0.5, 0.2123, 0.563]], "relaxed_in": "r²SCAN", "before_relaxation": {"source": "a calculated one from the Materials Project", "space_group": "Amm2", "cell": {"a": 5.351, "b": 7.336, "c": 11.671}, "sites": [["Sr", "2a", 0, 0, 0], ["Ca", "2b", 0.5, 0, 0.2901], ["Mg", "2a", 0, 0, 0.4788], ["Mg", "2b", 0.5, 0, 0.8032], ["Mg", "4d", 0, 0.2149, 0.7334], ["Mg", "4e", 0.5, 0.2149, 0.5561]]}}, "notes_on_the_results": {"notes": ["In a separate calculation of its elastic constants at 0 K, a strain lowered the structure's energy, so it came out mechanically unstable. These values are for it undistorted.", "Learned potentials relaxed some other structures of this formula and put them higher, and DFT didn't calculate them, so one may still be lower.", "No moments survive from a start with parallel spins."]}, "run_times": {"relaxation_and_ground_state": ["The learned potential PET-MAD, first guess at the structure, which DFT may not use (8 atoms): 8 s on 4 vCPUs (AMD EPYC).", "r²SCAN single point, 4 runs (8 atoms): from 10 s (175 k-points, light settings) to 40 s (420 k-points) on 4 vCPUs, summing to 88 s.", "r²SCAN relaxation, 2 runs (8 atoms): 10 s (192 k-points, 4 steps) and 15 s (420 k-points, 5 steps) on 16 vCPUs (AMD EPYC).", "r²SCAN single point with band energies (8 atoms, 192 k-points, bands at 166 k-points): 16 s on 16 vCPUs (AMD EPYC).", "Together these used 17 vCPU-minutes."]}}